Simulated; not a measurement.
{"film": "amorphous Ga–Zn oxide (Ga:Zn = 1:1)", "defect": "one H in an oxygen vacancy", "method": "Plane-wave PAW DFT in VASP 6.6.1, with the potentials In_d, Ga_d_GW, Zn, O and H, at 450 eV, in a periodic amorphous cell of about 72 metal atoms, made self-consistent at the one k-point (¼, ¼, ¼). Each run begins with a rough one in PBEsol, which in a charged cell gives a BRMIX warning, as it starts from neutral atoms. Every run is a single point at a structure that r²SCAN relaxed in our DFT code, in a cell that a learned potential had quenched. A defect's structure is a minimum from a search about one site. It needn't be the lowest there, nor its charge the stable one. The cell has one defect for about 100 O, and a uniform background cancels any charge. Its O are matched to the perfect film's by the least movement, which also names any vacant site, and a distance from the defect is from the nearest of that site and its H. r²SCAN and LAK are meta-GGAs, and HSE06 is a screened hybrid. A shift is a core electron's binding energy, as XPS sees it, less its element's mean in the perfect cell. An initial-state shift has no hole, and is that of the depth of r²SCAN's 1s level, for the metals too. A shift with the hole comes from the cost in total energy of taking an electron from one atom's O 1s, In 3d, Ga 2p or Zn 2p shell and out of the cell, while the valence electrons relax, without spin, and the atoms and the other core electrons are held. That cost less the 1s level's depth is set against its mean over eight O, or two atoms of that metal, drawn at random from the perfect cell, and the difference is added to the initial-state shift. A defect's cell is aligned with the perfect one on the levels of the half of the atoms that lie furthest from the defect. The atoms described are any hydroxyl's O, the nearest metal to any H on metal and, where electrons are trapped, the nearby metal or pair of metals whose spheres gain most s electrons in r²SCAN. Beside an H, those must also match the metals that hold the electrons in our DFT code. If that leaves no O or no metal, the most changed one is added, which is that within 4 Å whose 1s level the defect moves most, up or down. In, Ga and Zn count as bonded to O within 2.65, 2.35 and 2.5 Å, and to H within 2.45, 2.2 and 2.25, and H to O within 1.3.", "film's_making": "The film is modelled by 8 cubic, periodic and stoichiometric cells of 162 atoms, with no surface and no hydrogen of their own. A learned potential cooled each from a melt, at 10 K/ps from 1,900 to 700 K, at no pressure. r²SCAN relaxed the cells to zero pressure, though a cube keeps a shear stress of about 1 GPa, and aged them: it put a vacancy (neutral, and +2) or a proton at each O, or a hydride beside each metal atom, relaxed, undid that and relaxed again, and kept any form that was over 0.04 eV lower with no O–O or metal–metal bond. A wider search can still find lower ones. A sputtered or ALD film isn't made so, and its structure may differ.", "known_errors": "An initial-state shift can have the wrong sign beside a defect: in our first 450 or so defects, r²SCAN's hole added 0.4 to 1.0 eV at a hydroxyl, and took 0.3 to 1.0 eV from a metal with trapped electrons, 0.2 ± 0.1 from a hydride's metal and 0.1 ± 0.2 from an O beside a vacancy. Beside a charged defect that was alone, with no free carriers, the shifts would be roughly 0.2 eV higher for each positive charge and lower for each negative one, which can be 100% of them, and that isn't added. The few drawn atoms leave the zero of the shifts with a hole unsure by about 0.04 eV, or 8% of a shift of 0.5 eV. In five defects' cells, a cutoff of 600 eV or four k-points moved r²SCAN's shifts by at most 0.01 eV, or 2% of their mean size. Between gases, such shifts were within about 5% of those of PySCF with all electrons, though each metal had only two or three gases. No larger cell was tried, and no second code has repeated a film.", "lab_check": "Against hydroxyls' measured O 1s shifts in eight crystalline hydroxides and oxyhydroxides, r²SCAN's were 14% (0.16 eV) off on average, mostly too small, which passes our bar of 25%. LAK's and HSE06's were 12% off. In amorphous InGaZnO₄, ZnGa₂O₄ and ZnAl₂O₄, seven separations of O 1s from a metal's line, less the same in that metal's own oxide, were 92% (0.23 eV) off in r²SCAN, which misses that bar, though the sources themselves scatter by 0.1 to 0.3 eV. The shifts of metal–metal bonds in GaSe and InSe had the right sign and were 33% too small, but are too few for a test. No shift at a vacancy or a hydride was checked.", "series": "XPS shifts: single H atoms in oxygen vacancies in amorphous Ga–Zn oxide (Ga:Zn = 1:1)", "cell": {"name": "cell 6, site 107", "atoms_with_no_defect": "Ga36 Zn36 O90", "side_Å": 12.66, "film's_density_g/cm³": 5.17}, "charge": "+1", "hydrogen_is": "H on metal", "metals_about_the_vacant_site_in_the_perfect_film": "Ga2Zn", "atoms_within_4_Å_of_the_defect_or_described_below,_by_their_numbers_in_this_cell,_xyz_in_Å": "the vacant site: -0.46 0.39 0.05; H 161: 0.00 0.00 0.00; Ga 17: -1.39 -0.81 -0.01; Zn 53: 1.45 -0.78 -0.25; O 84: -2.37 0.51 0.83; Ga 4: -1.35 2.07 0.88; O 103: 0.58 2.25 0.68; O 81: -1.89 -1.02 -1.76; O 75: 2.44 0.56 -1.10; O 160: 1.01 -1.61 -2.08; O 146: -1.18 -2.56 0.57; O 130: 1.79 -2.01 1.19; O 119: -0.31 -0.40 2.96; Ga 1: -0.50 -1.05 -2.94; Ga 23: 1.38 -1.00 2.80; O 80: -1.61 3.48 -0.29; Ga 26: 1.28 3.16 -0.84; O 151: 2.45 0.44 2.35; Ga 30: 1.77 2.13 2.15; O 100: -1.85 2.49 2.58; Zn 42: 0.56 -3.60 0.76; O 98: -2.57 1.94 -2.73; O 153: 0.51 3.10 -2.53; Zn 49: 2.79 -0.69 -2.64; Zn 58: -1.09 1.25 3.87", "atoms": [{"line": "O 1s of atom 84", "is": "the most changed O within 4 Å", "neighbours_(and_how_many_O_each_metal_has)": "Ga at 1.84 Å (3 O), Ga at 1.87 Å (4 O), Zn at 2.09 Å (4 O)", "from_the_defect_Å": 2.07, "in_the_perfect_film": "Ga at 1.82 Å (4 O), Ga at 1.93 Å (5 O), Zn at 1.97 Å (4 O)", "moved_from_there_Å": 1.02, "initial-state_shift_in_r²SCAN_eV": 0.17, "of_which_the_change_from_the_perfect_film_eV": 0.7, "shift_with_the_hole_eV": {"r²SCAN": 0.07, "LAK": 0.08, "HSE06": 0.08}}, {"line": "Ga 2p of atom 17", "is": "the nearest metal to an H on metal", "neighbours": "O at 1.84, 1.84 and 1.86 Å; H at 1.61 Å; nearest metal Zn at 2.85 Å", "from_the_defect_Å": 1.52, "in_the_perfect_film": "O at 1.80, 1.82, 1.84 and 1.89 Å; nearest metal Ga at 2.80 Å", "moved_from_there_Å": 0.41, "initial-state_shift_in_r²SCAN_eV": 0.27, "of_which_the_change_from_the_perfect_film_eV": 0.62, "shift_with_the_hole_eV": {"r²SCAN": 0.11, "LAK": 0.12, "HSE06": 0.11}}], "other_atoms_within_4_Å": {"columns": "the atom (and its neighbours), its distance from the defect in Å, its initial-state shift in r²SCAN, and the change in that from the perfect film, in eV", "rows": ["Zn 53 (3 O and 1 H, was 4 O) 1.67 0.68 0.65", "Ga 4 (4 O) 2.07 0.33 0.25", "O 103 (Ga3) 2.21 0.70 0.42", "O 81 (Ga2Zn) 2.71 -0.07 0.14", "O 75 (GaZn2) 2.74 -0.33 0.03", "O 160 (GaZn3) 2.82 0.07 0.06", "O 146 (Ga2Zn) 2.88 0.22 0.13", "O 130 (GaZn3) 2.95 0.67 0.09", "O 119 (GaZn2) 3.00 -0.46 0.10", "Ga 1 (4 O) 3.16 0.00 0.01", "Ga 23 (4 O) 3.28 -0.01 0.04", "O 80 (Ga2Zn) 3.31 0.23 0.11", "Ga 26 (4 O) 3.38 0.75 0.12", "O 151 (Ga2Zn) 3.42 0.08 0.03", "Ga 30 (4 O) 3.50 -0.07 0.15", "O 100 (GaZn2) 3.57 -0.31 -0.18", "Zn 42 (4 O) 3.72 -0.11 -0.02", "O 98 (GaZn2) 3.81 -0.51 0.00", "O 153 (GaZn3) 3.87 0.58 -0.03", "Zn 49 (4 O) 3.90 0.13 0.08", "Zn 58 (4 O) 3.97 -0.46 -0.04"]}, "initial-state_shifts_in_r²SCAN_of_the_cell's_89_O": {"mean_change_from_the_perfect_film_of_the_13_within_4_Å_eV": 0.12, "greatest_eV": {"here": 1.12, "at_the_same_sites_in_the_perfect_film": 1.06}, "number_over_+0.8_eV": {"here": 2, "at_the_same_sites_in_the_perfect_film": 1}}, "rough_addition_to_the_shifts_beside_the_defect_if_it_were_alone,_with_no_background_or_free_carriers,_as_a_point_charge_in_the_film's_calculated_static_permittivity_eV": 0.25, "mean_seconds_for_one_hole_on_16_vCPUs,_with_the_last_two_starting_from_r²SCAN's_orbitals": {"the start in PBEsol": 211, "r²SCAN": 350, "LAK": 310, "HSE06": 2522}, "run_times": ["r²SCAN ground state, with core levels and field gradients, in VASP, 2 runs (162 atoms): 529 to 911 s each on 16 vCPUs (AMD EPYC).", "single points with a core hole in r²SCAN, then LAK, then HSE06, in VASP, 2 runs (162 atoms): 2,327 to 4,465 s each on 16 vCPUs (Intel Xeon).", "LAK ground state, with core levels and field gradients, in VASP (162 atoms): 418 s on 16 vCPUs (Intel Xeon).", "HSE06 ground state, with core levels and field gradients, in VASP (162 atoms): 2,956 s on 16 vCPUs (AMD EPYC)."]}